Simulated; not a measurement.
{"formula": "BaYAgTe2S", "space_group": "Cmcm", "property": "refractive index and optical absorption", "method": {"name": "r²SCAN+rVV10 by independent particles, moved to HSE06's gap, without excitons, local fields, phonons or spin–orbit coupling", "program": "dft", "known_error": "In our tests on 54 crystals with direct gaps over 1.2 eV, it missed the refractive index measured below the gap by 3% on average, while Abbe numbers were about a quarter too high, and absorption near the edge was often only half the measured."}, "notes": ["If p, d or f levels of Te form a band edge, spin–orbit coupling mixes them, which can brighten a weak or forbidden transition, though not one that parity forbids, and can shrink the spread between polarisations.", "The onsets share the error of HSE06's gap. In our tests on 80 compounds of Cu or Ag, HSE06 missed the measured gap by 0.35 eV on average, and was usually too narrow.", "Coordinates of k are in the reciprocal axes of the conventional cell.", "The remaining notes are on the crystal's structure and ground state.", "r²SCAN+rVV10 puts Cu's and Ag's filled d levels too high, so such a compound's gap is typically 0.6 to 1.1 eV too narrow, and can close.", "With spin–orbit coupling a gap in r²SCAN+rVV10 is usually too narrow, so it needn't be nearer the real one than the gap without."], "caution": "Some of these results are doubtful; see the notes after them.", "values": {"refractive_index_at_long_wavelengths": 2.7, "electronic_permittivity": 7.31, "refractive_index_at_589_nm": 3.09, "refractive_index_at_589_nm_by_polarisation": {"along a": 3.28, "along b": 3.04, "along c": 2.93}, "birefringence_at_long_wavelengths": 0.075, "birefringence_at_589_nm": 0.348, "abbe_number": null, "onset_of_direct_absorption_at_1_per_μm_eV": 2.12, "onset_above_band_gap_eV": 0.57, "onset_of_direct_absorption_at_10_per_μm_eV": 3.18, "direct_absorption_at_589_nm_per_μm": 0.6, "efficiency_of_an_ideal_solar_cell_0.5_μm_thick_by_direct_absorption_percent": 13.2}, "structure": {"cell": {"a": 4.404, "b": 14.74, "c": 10.723}, "sites": [["Ag", "4c", 0, 0.4791, 0.25], ["Ba", "4c", 0, 0.7298, 0.25], ["Y", "4a", 0, 0, 0], ["Te", "8f", 0, 0.3577, 0.0528], ["S", "4c", 0, 0.0692, 0.25]], "relaxed_in": "r²SCAN+rVV10", "starting_structure": "a calculated one from the Open Quantum Materials Database"}, "ground_state": {"method": "r²SCAN+rVV10", "program": "dft", "energy_above_hull_meV_per_atom": 37, "magnetic_order": "none"}, "notes_on_the_results": {"notes": ["Every transition is moved up by 0.44 eV, which makes the least direct gap 2.10 eV, as in HSE06. The band gap in HSE06 is 1.55 eV, and without phonons nothing is absorbed between the two.", "The transition across r²SCAN+rVV10's least direct gap, at a point near k = (0, 0.33, 0), is weak: its Kane energy 2|p|²/m is 0.50 eV, as a mean over polarisations (1.5 along a, 0.00 along b and 0.00 along c). The first transition at that point whose mean Kane energy is 1 eV or more lies 0.81 eV higher.", "Some polarisation reaches 1 per μm at 2.10 eV, and at 2.58 eV all of them do, a spread of 0.48 eV. By axis, it is first reached at 2.10 eV along a, 2.29 eV along b and 2.58 eV along c.", "Up to 9 eV, the mean ε₂, smoothed, has a peak of 10 at 4.4 eV.", "Light of 589 nm lies above the direct gap, so the index there is the real part of a complex one, which we haven't tested and which can change fast with the wavelength. The mean index rises by 0.2625 from 656 to 486 nm, for an Abbe number of 8.0, which doesn't count, since the crystal absorbs at or near those wavelengths.", "Sunlight (AM1.5G) offers 27.2 mA/cm² above the band gap of 1.55 eV, of which a film 500 nm thick on a mirror, with no reflection at its front, absorbs 11.7 by direct transitions. With only the radiative loss of a perfect absorber with that gap, a film's efficiency would be 13.2%. With so indirect a gap a real film also absorbs with a phonon's help, as silicon does, and could be far more efficient.", "Spin–orbit coupling, which is left out, narrows the least direct gap by 0.17 eV, and may move the onsets by as much. The absorption at 589 nm could then be much stronger."]}, "run_times": {"this_property": ["HSE06 single point with band energies (12 atoms, 48 k-points, bands at 2 k-points): 32 s on 16 vCPUs (AMD EPYC).", "r²SCAN+rVV10 single point with independent-particle optics, 2 runs (12 atoms, 81 k-points): 74 s (1 k-point for the optics, 43 empty bands) and 33 min (82 empty bands) on 4 vCPUs (Intel Xeon).", "Together these used 2.4 vCPU-hours."]}}